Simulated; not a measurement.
{"formula": "InSbSe", "space_group": "Cm", "property": "point defect", "of": {"defect": "Sb vacancy", "site": ["Sb", "2a", 0.6816, 0, 0.5589]}, "method": {"name": "DD-RSH-CAM supercell at one k-point, with the atoms held where r²SCAN+rVV10 left them after a search in PBEsol, and corrected for its size", "program": "VASP 6.6.1, with our DFT code for the band gap and the permittivities, and pydefect 0.10.1 for the correction"}, "notes": ["Charges from +3 to −1 were calculated, in a supercell of 48 atoms whose images lie 10.6 Å apart. There, at one mean-value k-point, away from Γ, VASP relaxed 15 defect structures with PBEsol, and then, with r²SCAN+rVV10, the best at each charge that the defect held. A relaxation stops, often at its first step in the second functional, once it is predicted to gain under 4 meV more in the first or 8 meV in the second, and that gain is counted. One that runs out of steps may have up to 50 meV left. The size correction (after Kumagai and Oba) uses a static permittivity of 8.2 to 11.4 by axis. Of two sites it is on the one that is lowest at a charge of +1, by 0.40 eV in PBEsol. Its other charges were started only there, and on another site its levels may differ.", "Only the nearest neighbours are listed, so longer bonds may be left out.", "The remaining notes are on the crystal's structure and ground state.", "The gap in r²SCAN+rVV10 is typically 20 to 30% too narrow, by our tests."], "caution": "Some of these results are doubtful; see the notes after them.", "values": {"host_band_gap_eV": 1.77, "stable_charges": [1, 0, -1], "transition_levels": [{"charges": "+1/0", "above_valence_band_eV": 0.29, "below_conduction_band_eV": 1.48}, {"charges": "0/-1", "above_valence_band_eV": 1.1, "below_conduction_band_eV": 0.67}]}, "structure": {"cell": {"a": 15.952, "b": 4.063, "c": 6.801, "beta": 114.14}, "sites": [["In", "2a", 0, 0, 0], ["In", "2a", 0.4903, 0, 0.4518], ["Sb", "2a", 0.1882, 0, 0.2714], ["Sb", "2a", 0.6816, 0, 0.5589], ["Se", "2a", 0.4206, 0, 0.7426], ["Se", "2a", 0.8943, 0, 0.2162]], "relaxed_in": "r²SCAN+rVV10", "starting_structure": "a calculated one from the Alexandria database"}, "ground_state": {"method": "r²SCAN+rVV10", "program": "our DFT code", "energy_above_hull_meV_per_atom": 29, "magnetic_order": "none"}, "notes_on_the_results": {"notes": ["VASP then ran DD-RSH-CAM on three of the defect's structures and on the perfect cell, with the atoms held. Those are the states that were stable in r²SCAN or might become so, and the hybrid hasn't tested any other charge. The valence-band top is the perfect cell's highest level, moved by r²SCAN's step from its k-point to the true top, and the gap of 1.8 eV is DD-RSH-CAM's by our DFT code. These values leave out spin–orbit coupling, which narrows the ground state's gap by 0.05 eV. DD-RSH-CAM's share of exact exchange falls from 100% at short range to 13% at long range, which is the inverse of the crystal's electronic permittivity, and is half way between at 0.4 Å.", "As the Fermi level rises through the gap, the defect's charge goes from +1 to 0, then −1. (+1/0) lies 0.29 eV above the valence-band top and 1.48 eV below the conduction-band bottom. (0/−1) lies 1.10 eV above the valence-band top and 0.67 eV below the conduction-band bottom.", "Counting from the valence-band top, the study from r²SCAN+rVV10's energies, in HSE06's gap of 1.5 eV, has (+1/0) at 0.11 eV; (0/−1) at 0.95 eV. That puts (+1/0) 1.40 eV and (0/−1) 0.56 eV below HSE06's conduction-band bottom.", "At a charge of +1, one Sb atom nearby moves 1.6 Å, to lie between two empty sites, and then has 2 In at 2.87 Å and 2 Sb at 3.04 Å. At a charge of 0, with one unpaired electron and 76% of the atoms' spin on two Sb, one Sb atom nearby moves 1.5 Å, to lie between two empty sites, and then has 2 In at 2.88 Å and 2 Sb at 3.15 to 3.19 Å. At a charge of −1, one Sb atom nearby moves 1.5 Å, to lie between two empty sites, and then has 2 In at 2.88 Å and 2 Sb at 3.17 to 3.31 Å.", "At a charge of −1, DD-RSH-CAM leaves a force of 0.7 eV/Å, net of any in the perfect cell, on an atom, so that state might gain up to some tenths of an eV by relaxing."], "on_the_method": {"known_error": "This sort of defect wasn't checked systematically, but donors' levels deeper than 0.1 eV were 0.4 eV from measured ones on average, and anion vacancies' 0.2 eV."}}, "run_times": {"this_property": ["Our DFT code, r²SCAN DFPT permittivity and Born charges with their ground state (6 atoms, 80 k-points, 675-point k-mesh for the density and further k-points of its own for the field's response): 1.9 min on 16 vCPUs (AMD EPYC).", "Our DFT code, RPA@r²SCAN dielectric matrix at one q-point with its ground state (6 atoms, 4 k-points, 839 empty bands, 150 eV screening cutoff): 17 s on 16 vCPUs (AMD EPYC).", "Our DFT code, DD-RSH-CAM single point (6 atoms, 80 k-points): 2.1 min on 16 vCPUs (AMD EPYC).", "Our DFT code, DD-RSH-CAM's screened stand-in single point with band energies (6 atoms, 80 k-points, bands at 6 k-points): 4.1 min on 16 vCPUs (AMD EPYC).", "Our DFT code, r²SCAN single point, 2 runs (6 atoms): 10 s (48 k-points) and 21 s (192 k-points) on 4 vCPUs (AMD EPYC).", "Our DFT code, r²SCAN single point with band energies, 3 runs (6 atoms, 48 k-points): from 8 s (bands at 17 k-points) to 13 s (bands at 91 k-points) on 4 vCPUs (AMD EPYC), summing to 30 s.", "Our DFT code, HSE06 single point with band energies (6 atoms, 80 k-points, bands at 6 k-points): 2.9 min on 16 vCPUs (AMD EPYC).", "Our DFT code, r²SCAN single point with band energies (6 atoms, 135 k-points, bands at 4 k-points): 12 s on 4 vCPUs (AMD EPYC).", "Our DFT code, r²SCAN DFPT Γ-point phonons, permittivity and Born charges with their ground state (6 atoms, 80 k-points, 280-point k-mesh for the density and further k-points of its own for the field's response): 49 s on 16 vCPUs (AMD EPYC).", "pydefect, finite-size charge corrections, 16 runs: 2 to 3 s each on 4 vCPUs (AMD EPYC), summing to 41 s.", "Its runs, timed or not, include those on the perfect crystal, and the semilocal search for the defect's structures."]}}